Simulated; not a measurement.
{"formula": "InIBr", "space_group": "C2", "property": "effective masses", "method": {"name": "r²SCAN+rVV10 without spin–orbit coupling or phonons, as the bare bands' conductivity masses, averaged over each edge's carriers at 300 K", "program": "The DFT code and BoltzTraP2 26.3.1", "known_error": "In our tests against HSE06 with spin–orbit coupling, r²SCAN's mean masses were 8% off for the electrons of 12 semiconductors and 13% off for the holes of nine, which were mostly too light."}, "notes": ["A carrier's mass is the harmonic mean over directions.", "The distance to the next band is the least at one k-point, among the states within 0.1 eV of the edge.", "Spin–orbit coupling on its heavy atoms can change the masses markedly.", "Coordinates of k are in the reciprocal axes of the conventional cell.", "The remaining notes are on the crystal's structure and ground state.", "The gap of a halide in r²SCAN+rVV10 is typically 25 to 35% too narrow, by our tests."], "caution": "The crystal's structure or ground state is in some doubt; see the notes after the results.", "values": {"electron_mass_mₑ": 2.6, "electron_masses_by_direction_mₑ": {"at 17° from the normal to the ab plane": 2.0, "along b": 2.5, "at 17° from a": 3.7}, "electron_density_of_states_mass_mₑ": 5.8, "effective_density_of_conduction_states_at_300_K_per_cm3": 3.5e+20, "conduction_bottom_at": "near k = (0.22, 0.44, 0.33)", "distance_to_the_next_conduction_band_eV": 0.92, "hole_mass_mₑ": 0.97, "hole_masses_by_direction_mₑ": {"along b": 0.76, "at 2° from the normal to the bc plane": 0.8, "at 2° from c": 1.9}, "hole_density_of_states_mass_mₑ": 1.0, "effective_density_of_valence_states_at_300_K_per_cm3": 2.6e+19, "valence_top_at": "zone-boundary point k = (1, 0, 0)", "distance_to_the_next_valence_band_eV": 0.68}, "structure": {"cell": {"a": 10.873, "b": 7.976, "c": 6.895, "beta": 126.9}, "sites": [["In", "2a", 0, -0.0434, 0], ["In", "2b", 0, 0.5, 0.5], ["I", "4c", 0.1672, 0.3182, 0.9162], ["Br", "4c", 0.1757, 0.6782, 0.4551]], "relaxed_in": "r²SCAN+rVV10", "starting_structure": "a calculated one from the Alexandria database"}, "ground_state": {"method": "r²SCAN+rVV10", "program": "dft", "energy_above_hull_meV_per_atom": 48, "magnetic_order": "none"}, "notes_on_the_results": {"notes": ["The remaining notes are on the crystal's structure and ground state.", "The crystal's relaxation moved far from the starting structure.", "Another structure of this formula, one from Alexandria in space group C2 too but with its atoms arranged differently, lies 7 meV per atom below the crystal."]}, "run_times": {"this_property": ["r²SCAN+rVV10 single point with band energies, 2 runs (6 atoms, 48 k-points): 19 s (bands at 1 k-point) and 26 s (bands at 68 k-points) on 4 vCPUs (Intel Xeon).", "r²SCAN+rVV10 single point with band energies, 4 runs (6 atoms, 48 k-points): from 19 s (bands at 264 k-points) to 22 s (bands at 320 k-points) on 16 vCPUs (Intel Xeon), summing to 81 s.", "BoltzTraP2, band interpolation and Boltzmann transport (6 atoms, 2 bands, 590 irreducible k-points): 6 s on 4 vCPUs (Intel Xeon).", "Together these used 25 vCPU-minutes."]}}